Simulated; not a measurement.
{"formula": "C6H12K2MnN8O16", "space_group": "P-1", "property": "Bader charges", "method": {"name": "r²SCAN+U+rVV10 (U = 1.7 eV on Mn), with Bader's analysis of the density", "program": "our DFT code", "known_error": "In our tests on over 100 crystals, our DFT code's and VASP's mean charges of an element differed by 0.01 e in the median, and by about 0.3 e at most, in perchlorates, where our DFT code's match a calculation with all the electrons."}, "notes": ["Sites are numbered by element in the order of the structure's list, and are given only where an element's atoms differ by 0.05 e or more.", "A Bader charge is not an oxidation state: in a salt it's usually smaller, and in an alloy it also counts how the atoms share the space.", "Our own script averages the atoms' charges, and gives any maximum of the density on a bond between two like atoms of a non-metal or metalloid to those atoms.", "The remaining notes are on the crystal's structure and ground state.", "In our tests on oxides of divalent Mn or Ni, the gap in r²SCAN with a U was mostly too narrow, by up to 1.8 eV.", "r²SCAN+U+rVV10 can choose the wrong magnetic order, or give one to a crystal that really has none."], "caution": "The crystal's structure or ground state is in some doubt; see the notes after the results.", "values": {"mean_charges_e": {"K": 0.89, "Mn": 1.62, "C": 0.89, "O": -0.91, "N": -0.21, "H": 0.63}, "charges_of_unlike_sites_e": {"C1": 0.87, "C2": 0.94, "C3": 0.86, "O1": -0.63, "O2": -0.53, "O3": -1.31, "O4": -1.24, "O5": -1.26, "O6": -0.53, "O7": -0.53, "O8": -1.26, "N1": 0.17, "N2": -0.64, "N3": -0.63, "N4": 0.24}, "mean_basin_volumes_Å3": {"K": 19.3, "Mn": 10.0, "C": 7.3, "O": 16.8, "N": 9.7, "H": 1.8}}, "structure": {"cell": {"a": 7.233, "b": 8.001, "c": 8.282, "alpha": 85.65, "beta": 79.15, "gamma": 78.51}, "sites": [["K", "2i", 0.0307, 0.2472, 0.4701], ["Mn", "1a", 0, 0, 0], ["C", "2i", 0.1901, 0.5818, 0.0248], ["C", "2i", 0.2874, 0.6847, 0.9], ["C", "2i", 0.4127, 0.5522, 0.8051], ["O", "2i", -0.0036, 0.2081, 0.8141], ["O", "2i", 0.0036, 0.4724, 0.7361], ["O", "2i", 0.1507, 0.1215, 0.1432], ["O", "2i", 0.2416, 0.9398, 0.5316], ["O", "2i", 0.2648, 0.8462, 0.8814], ["O", "2i", 0.3407, 0.5625, 0.3922], ["O", "2i", 0.412, 0.2859, 0.3716], ["O", "2i", 0.4658, 0.934, 0.2252], ["N", "2i", 0.0586, 0.6333, 0.1619], ["N", "2i", 0.2544, 0.412, 0.0002], ["N", "2i", 0.3873, 0.3953, 0.8686], ["N", "2i", 0.4399, 0.4321, 0.3273], ["H", "2i", 0.1889, 0.231, 0.0965], ["H", "2i", 0.27, 0.0454, 0.1669], ["H", "2i", 0.3034, 0.9021, 0.6252], ["H", "2i", 0.3446, 0.9262, 0.4356], ["H", "2i", 0.4371, -0.0039, 0.81], ["H", "2i", 0.5204, 0.8151, 0.1926]], "relaxed_in": "r²SCAN+U+rVV10 (U = 1.7 eV on Mn)", "starting_structure": "a measured one from the Crystallography Open Database"}, "ground_state": {"method": "r²SCAN+U+rVV10", "program": "our DFT code", "energy_above_hull_meV_per_atom": 414, "magnetic_order": "ferromagnetic", "kind_of_order_is_decided_in_this_method": false}, "notes_on_the_results": {"notes": ["The remaining notes are on the crystal's structure and ground state.", "The magnetic order is undecided, since the lowest states are too close to rank with confidence. The spins lie 7.2 Å or more apart and hardly couple, so they would be paramagnetic at all but the lowest temperatures.", "The gap depends on the order: in r²SCAN+U+rVV10 and on the same k-points, another state, with opposed spins and no net moment, has a gap that is 0.07 eV wider."]}, "run_times": {"this_property": ["Our DFT code, r²SCAN+U+rVV10 single point with Bader charges (45 atoms, 96 k-points, spin-polarised): 2.7 min on 16 vCPUs (AMD EPYC)."]}}